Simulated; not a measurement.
{"formula": "Ba2RhCu3Sb4", "space_group": "P-4m2", "property": "orbital make-up of the electronic states", "method": {"name": "r²SCAN, with Löwdin's projections of the states", "program": "our DFT code", "known_error": "In our tests on 61 crystals, our DFT code and VASP agreed within 0.05 eV on a centre and 1 point on a share nine times in ten, but another choice of orbitals often changes a share by 10 to 60% of itself, and typically moves a centre by 0.1 eV, or by 0.3 for an early metal's d and 0.7 for a metal's p."}, "notes": ["Our DFT code projects the states on free atoms' orbitals, made orthogonal by Löwdin's method, and our own script averages over energy, so counts and shares are approximate.", "A shell's centre is the mean energy of the middle 80% of its filled states, over all its element's atoms, and its marks are the means around their 10% and 90% points. Its count includes its share of the bonds, so a formally empty shell has one too.", "Energies are from the Fermi level, and states are counted down to −12 eV, or −17 for Ba 5p, Sb 5s and Sb 5p. A shell may have gaps between its marks, so its centre is a mean and needn't be a level. Weight in a distant band can pull a mark far out, and the centre too.", "Densities of states are of both spins, and are converged to about 5%, except beside narrow peaks and in dips. Those at the Fermi level are averaged over about 0.1 eV, so beside a steep edge they take in its tail.", "The rest of the states lies in shells that aren't named, such as most elements' outer s, or in no orbital, as between the atoms. Most metals' empty p shells aren't projected on, so their neighbours' counts and shares take in part of that weight.", "The empty d shell of Ba is projected on for the shares, and not for the counts.", "The d shell of Ba is wide enough to take in part of the neighbours' states, so its weight at the Fermi level can be too high.", "These states are calculated without spin–orbit coupling, which would split Ba 5p and Sb 5p."], "values": {"filled_shells": {"Ba 5p": {"electrons_per_atom": 6.0, "centre_eV": -13.58, "lower_mark_eV": -13.8, "upper_mark_eV": -12.7}, "Rh 4d": {"electrons_per_atom": 8.6, "centre_eV": -2.05, "lower_mark_eV": -3.8, "upper_mark_eV": -0.6}, "Cu 3d": {"electrons_per_atom": 9.8, "centre_eV": -3.15, "lower_mark_eV": -3.9, "upper_mark_eV": -2.2}, "Sb 5s": {"electrons_per_atom": 1.7, "centre_eV": -9.57, "lower_mark_eV": -11.1, "upper_mark_eV": -4.6}, "Sb 5p": {"electrons_per_atom": 4.0, "centre_eV": -3.13, "lower_mark_eV": -5.8, "upper_mark_eV": -0.7}}, "states_at_the_fermi_level_per_eV_per_atom": 0.36, "mean_states_per_eV_per_atom_in_ranges_from_the_fermi_level": {"−1.5 to 0 eV": 0.57, "−0.3 to 0 eV": 0.52, "0 to 0.3 eV": 0.36, "0 to 1.5 eV": 0.3}, "shares_at_the_fermi_level_percent": {"Sb 5p": 39, "Rh 4d": 23, "Ba 5d": 18, "Cu 3d": 7, "Sb 5s": 4, "the rest": 9}, "states_at_the_fermi_level_per_eV_per_atom_of_its_element": {"Ba 5d": 0.32, "Rh 4d": 0.83, "Cu 3d": 0.086, "Sb 5s": 0.034, "Sb 5p": 0.35}}, "structure": {"cell": {"a": 4.727, "c": 10.568}, "sites": [["Ba", "2g", 0, 0.5, 0.2429], ["Rh", "1a", 0, 0, 0], ["Cu", "1b", 0.5, 0.5, 0], ["Cu", "2g", 0, 0.5, 0.6252], ["Sb", "1c", 0.5, 0.5, 0.5], ["Sb", "1d", 0, 0, 0.5], ["Sb", "2g", 0, 0.5, 0.8804]], "relaxed_in": "r²SCAN", "starting_structure": "a calculated one from the Alexandria database"}, "ground_state": {"method": "r²SCAN", "program": "our DFT code", "energy_above_hull_meV_per_atom": 93, "magnetic_order": "none"}, "notes_on_the_results": {"notes": ["Within 1.5 eV of the Fermi level the density of states, per eV and atom and averaged over about 0.1 eV, is highest (0.70) at −1.35 eV. Within 1.5 eV of the Fermi level it is lowest (0.15) at +1.25 eV."]}, "run_times": {"this_property": ["Our DFT code, r²SCAN single point with density of states, 2 runs (10 atoms, 256 k-points, 1,372-point k-mesh for the density of states): 46 to 47 s each on 16 vCPUs (AMD EPYC).", "Of these, the runs added for the analysis of the shells (methods run: r²SCAN) used 13 vCPU-minutes.", "Of these, the runs added for the analysis of the Fermi level (methods run: r²SCAN) used 12 vCPU-minutes.", "A calculation may also rest on runs that weren't added for it."]}}